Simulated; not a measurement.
{"formula": "Cs2Se", "space_group": "Pnma", "property": "effective masses", "method": {"name": "r²SCAN+rVV10 without spin–orbit coupling or phonons, as the bare bands' conductivity masses, averaged over each edge's carriers at 300 K", "program": "The DFT code and BoltzTraP2 26.3.1", "known_error": "In our tests against HSE06 with spin–orbit coupling, r²SCAN's mean masses were 8% off for the electrons of 12 semiconductors and 13% off for the holes of nine, which were mostly too light."}, "notes": ["A carrier's mass is the harmonic mean over directions.", "The distance to the next band is the least at one k-point, among the states within 0.1 eV of the edge.", "Coordinates of k are in the reciprocal axes of the conventional cell.", "The remaining notes are on the crystal's structure and ground state.", "The gap in r²SCAN+rVV10 is typically 20 to 30% too narrow, by our tests."], "caution": "Some of these results are doubtful; see the notes after them.", "structure": {"cell": {"a": 8.61, "b": 5.528, "c": 10.777}, "sites": [["Cs", "4c", 0.0292, 0.25, 0.1806], ["Cs", "4c", 0.1535, 0.25, 0.5729], ["Se", "4c", 0.2411, 0.25, 0.8893]], "relaxed_in": "r²SCAN+rVV10", "starting_structure": "a calculated one from the Materials Project"}, "values": {"electron_mass_mₑ": 0.31, "electron_masses_by_direction_mₑ": {"along c": 0.3, "along b": 0.3, "along a": 0.33}, "electron_density_of_states_mass_mₑ": 0.3, "effective_density_of_conduction_states_at_300_K_per_cm3": 4.2e+18, "conduction_bottom_at": "Γ", "distance_to_the_next_conduction_band_eV": 0.32, "hole_mass_mₑ": 2.3, "hole_masses_by_direction_mₑ": {"along b": 1.8, "along c": 2.0, "along a": 4.2}, "hole_density_of_states_mass_mₑ": 3.8, "effective_density_of_valence_states_at_300_K_per_cm3": 1.9e+20, "valence_top_at": "near k = (0, 0.43, 0)", "distance_to_the_next_valence_band_eV": 0.0}, "ground_state": {"method": "r²SCAN+rVV10", "program": "dft", "energy_above_hull_meV_per_atom": 0, "magnetic_order": "none"}, "notes_on_the_results": {"notes": ["With spin–orbit coupling the valence top is at Γ, so the holes' masses may differ from these."]}, "run_times": {"this_property": ["r²SCAN+rVV10 single point with band energies, 6 runs (12 atoms, 24 k-points): from 9 s (bands at 28 k-points) to 33 s (bands at 320 k-points) on 16 vCPUs (AMD EPYC), summing to 2.0 min.", "BoltzTraP2, band interpolation and Boltzmann transport (12 atoms, 12 bands, 519 irreducible k-points): 12 s on 4 vCPUs (AMD EPYC).", "Together these used 33 vCPU-minutes."]}}